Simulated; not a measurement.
{"formula": "MgZnSe2", "space_group": "P3m1", "property": "point defect", "of": {"defect": "interstitial H"}, "method": {"name": "DD-RSH-CAM supercell at one k-point, with the atoms held where r²SCAN+rVV10 left them after a search in PBEsol, and corrected for its size", "program": "VASP 6.6.1, with our DFT code for the band gap and the permittivities, and pydefect 0.10.1 for the correction", "known_error": "Hydrogen's levels were 0.13 eV from measured ones on average in eight semiconductors."}, "notes": ["Charges from +1 to −1 were calculated, in a supercell of 48 atoms whose images lie 10.6 Å apart. There, at one mean-value k-point, away from Γ, VASP relaxed twelve defect structures with PBEsol, and then, with r²SCAN+rVV10, the best at each charge that the defect held. A relaxation stops, often at its first step in the second functional, once it is predicted to gain under 4 meV more in the first or 8 meV in the second, and that gain is counted. One that runs out of steps may have up to 50 meV left. The size correction (after Kumagai and Oba) uses a static permittivity of 8.0 to 8.1 by axis.", "VASP then ran DD-RSH-CAM on four of the defect's structures and on the perfect cell, with the atoms held. Those are the states that were stable in r²SCAN or might become so, and the hybrid hasn't tested any other charge. The valence-band top is the perfect cell's highest level, moved by r²SCAN's step from its k-point to the true top, and the gap of 3.6 eV is DD-RSH-CAM's by our DFT code. DD-RSH-CAM's share of exact exchange falls from 100% at short range to 19% at long range, which is the inverse of the crystal's electronic permittivity, and is half way between at 0.4 Å.", "Only its likeliest places were calculated, so a lower one may have been missed. Only the nearest neighbours are listed, so longer bonds may be left out.", "The remaining notes are on the crystal's structure and ground state.", "The gap in r²SCAN+rVV10 is typically 20 to 30% too narrow, by our tests."], "caution": "The crystal's structure or ground state is in some doubt; see the notes after the results.", "values": {"host_band_gap_eV": 3.59, "stable_charges": [1, -1], "transition_levels": [{"charges": "+1/-1", "above_valence_band_eV": 2.22, "below_conduction_band_eV": 1.37}]}, "structure": {"cell": {"a": 4.086, "c": 6.706}, "sites": [["Mg", "1a", 0, 0, 0], ["Zn", "1b", "1/3", "2/3", 0.4989], ["Se", "1a", 0, 0, 0.6157], ["Se", "1b", "1/3", "2/3", 0.1341]], "relaxed_in": "r²SCAN+rVV10", "starting_structure": "a calculated one from the Open Quantum Materials Database"}, "ground_state": {"method": "r²SCAN+rVV10", "program": "our DFT code", "energy_above_hull_meV_per_atom": 33, "magnetic_order": "none"}, "notes_on_the_results": {"notes": ["As the Fermi level rises through the gap, the defect's charge goes from +1 to −1. (+1/−1) lies 2.22 eV above the valence-band top and 1.37 eV below the conduction-band bottom. It takes more than one electron at once (negative U), and there the charge 0 lies 0.89 eV higher.", "Counting from the valence-band top, the study from r²SCAN+rVV10's energies, in HSE06's gap of 2.8 eV, has (+1/−1) at 1.62 eV. That puts (+1/−1) 1.15 eV below HSE06's conduction-band bottom.", "At a charge of +1, it has 1 Se at 1.48 Å, and one Zn atom has moved 0.8 Å away from it. At a charge of −1, it has 3 Mg at 1.99 to 2.01 Å.", "The remaining notes are on the crystal's structure and ground state.", "Another structure of this formula, one from Alexandria in space group Pna2_1, lies 9 meV per atom below the crystal."]}, "run_times": {"this_property": ["Our DFT code, r²SCAN DFPT permittivity and Born charges with their ground state (4 atoms, 196 k-points, further k-points of its own for the field's response): 31 s on 4 vCPUs (AMD EPYC).", "Our DFT code, RPA@r²SCAN dielectric matrix at one q-point with its ground state (4 atoms, 9 k-points, 870 empty bands, 150 eV screening cutoff): 16 s on 4 vCPUs (AMD EPYC).", "Our DFT code, DD-RSH-CAM single point (4 atoms, 144 k-points): 17 s on 16 vCPUs (AMD EPYC).", "Our DFT code, r²SCAN single point, 2 runs (4 atoms): 5 s (450 k-points) and 6 s (144 k-points) on 4 vCPUs (AMD EPYC).", "Our DFT code, r²SCAN single point with band energies, 2 runs (4 atoms, 144 k-points): 4 s (bands at 4 k-points) and 6 s (bands at 82 k-points) on 4 vCPUs (AMD EPYC).", "Our DFT code, HSE06 single point (4 atoms, 144 k-points): 14 s on 16 vCPUs (AMD EPYC).", "Our DFT code, r²SCAN single point with band energies (4 atoms, 240 k-points, bands at 4 k-points): 7 s on 4 vCPUs (AMD EPYC).", "Our DFT code, r²SCAN DFPT Γ-point phonons, permittivity and Born charges with their ground state (4 atoms, 196 k-points, further k-points of its own for the field's response): 58 s on 4 vCPUs (AMD EPYC).", "pydefect, finite-size charge corrections, 18 runs: 2 to 3 s each on 4 vCPUs (AMD EPYC), summing to 39 s.", "Its runs, timed or not, include those on the perfect crystal, and the semilocal search for the defect's structures."]}}